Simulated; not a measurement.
{"formula": "Cd2Si2As3P", "space_group": "C2", "property": "band gap under pressure", "method": {"name": "r²SCAN, from cells of slightly less and more volume with the shape and atoms relaxed, at 0 K", "program": "dft", "known_error": "In our tests of r²SCAN on nine mostly stiff crystals without moments, the gap's dE/d ln V was on average 1.0 eV from the measured one and its dE/dP 7 meV per GPa, though a soft crystal's error per GPa can be many times that."}, "notes": ["The remaining notes are on the crystal's structure and ground state.", "The gap in r²SCAN is typically 20 to 30% too narrow, by our tests."], "caution": "Some of these results are doubtful; see the notes after them.", "values": {"gap_slope_with_pressure_meV_per_GPa": null, "gap_slope_with_log_volume_eV": null, "least_direct_gap_slope_with_log_volume_eV": null, "hydrostatic_bulk_modulus_GPa": 71.7}, "structure": {"cell": {"a": 12.241, "b": 5.881, "c": 5.842, "beta": 117.92}, "sites": [["Cd", "4c", 0.1211, 0, 0.8629], ["Si", "4c", 0.123, 0.5133, 0.3782], ["As", "2a", 0, 0.3008, 0], ["As", "4c", 0.2497, 0.7608, 0.2889], ["P", "2b", 0, 0.7117, 0.5]], "relaxed_in": "r²SCAN", "starting_structure": "a calculated one from the Open Quantum Materials Database"}, "ground_state": {"method": "r²SCAN", "program": "dft", "energy_above_hull_meV_per_atom": 3, "band_gap_eV": 1.38, "magnetic_order": "none"}, "notes_on_the_results": {"notes": ["With 2% less and more volume (steps of 0.02 in ln V), and the shape and atoms relaxed, the pressure changes by +1.50 and −1.37 GPa, which is a bulk modulus of 71.7 GPa. Each 1% of volume changes a by 0.37%, b by 0.30% and c by 0.31%, and the angles too.", "The r²SCAN gap changes by +19 meV when squeezed and by −124 meV when stretched. Those make no single slope. The squeezed side alone gives a dE/d ln V of −0.95 eV and the stretched side −6.21, and neither counts as a result.", "The least direct gap changes by +19 meV when squeezed and by −124 meV when stretched. Those make no single slope. The squeezed side alone gives a dE/d ln V of −0.95 eV and the stretched side −6.21, and neither counts as a result."]}, "run_times": {"this_property": ["r²SCAN relaxation in a fixed cell, 7 runs (8 atoms, 200 k-points): from 6 s (1 step) to 43 s (4 steps) on 16 vCPUs, summing to 2.5 min.", "r²SCAN single point with band energies, 3 runs (8 atoms, 60 k-points, bands at 64 k-points): 16 s each on 4 vCPUs (AMD EPYC), summing to 48 s.", "Together these used 43 vCPU-minutes."]}}